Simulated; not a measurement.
{"film": "amorphous In–Ga–Zn oxide (In:Ga:Zn = 4:1:1)", "defect": "one N in place of an O", "series": "N atoms in place of O in amorphous In–Ga–Zn oxide (In:Ga:Zn = 4:1:1), from site to site", "method": "Plane-wave PAW DFT in our DFT code, at the one k-point (¼, ¼, ¼) and at the film's own fixed lattice. r²SCAN found the structures, with the middle of a smooth cutoff at 330 eV in the searches and then at 540 eV. HSE06, DD-PBE0 and HISS are single points at those structures, at 510 eV. DD-PBE0 has 1/ε∞ = 0.257 of exact exchange, by the film's calculated ε∞, and HISS is a double range-separated hybrid. An even number of electrons was relaxed without spin, and then tested for a lower magnetic state in r²SCAN, but not in the hybrids. \"HSE06, relaxed\" is no single point, but has each structure converged again in HSE06. At each charge DFT relaxed starting structures about the site. Where a first round of those gave a form of the wanted sort, with an even number of electrons, a learned potential proposed more. The lowest form of that sort was taken, which needn't be the lowest in the cell. Where hops were searched, it then settled, step by step, into any lower minimum that it reaches with its charge kept, either over less than 0.2 eV or, if that minimum is no hop away, by a way no higher than its lowest hop. The film wasn't annealed about it. At −1 it's the ion N³⁻ at the chosen O's site, or within 2.5 Å of it. At 0 that N has one hole, and at +1 it's bonded to a neighbouring O, wherever the two then lie. A lone N with two holes, or one that is bonded to several O, wasn't searched. A single hole counts as trapped if two atoms have at least 0.45 of its spin in r²SCAN, by Hirshfeld's moments. r²SCAN tends to spread a hole, and to distort the film too little about it. It may find none where a hybrid would, and the hybrids' single points may bind one too weakly. That, or a missed form, would make the correlation energy U too low. A formation energy has the Fermi level at the same method's conduction edge, counts N from ½N₂ and O from ½O₂ at rest, and has Kumagai and Oba's correction for a charge's images. A level (q/q′) is the Fermi level at which those charges' lowest forms tie. Unless they say otherwise, levels are counted from the same method's conduction edge in the perfect cell, with its atoms at rest, so a positive one is in the band. The valence edge is that cell's highest filled level, and a level under it means that the holes would rather be in the band. Two charges' forms may lie at different places, and what is calculated from both then includes the energy of that move. The edges are from a 2×2×2 mesh through Γ. Electrons that spread over more than a quarter of the atoms are the band's, and give no value. Atoms' charges and spins, lengths and harmonic wavenumbers are r²SCAN's, the last with all but the defect's own atoms held. A free energy adds the ideal gases, those atoms' modes and an O₂'s spin states, less the chosen O's three modes for each O of the film that those atoms include or replace, and no other change in the film's vibrations or edges. To see whether the glass itself had relaxed, each of r²SCAN's forms was undone and relaxed, which can miss a gain. A form one hop away wasn't, and may include one. It's the end of a hop that was recorded, and others may end lower. In, Ga and Zn count as bonded to O, F or N within 2.65, 2.35 and 2.5 Å, and to Cl within 0.35 more. Two anions are bonded within 2.1 Å, or 2.3 with Cl. A metal's count of O leaves out an added O₂. Its bond to O is broken or made if it passes that length by 0.15 Å on both sides. Coordinates are in Å from the middle of the defect's anions, or from the O that has most of a lone hole, as are a form's distances to the chosen site and to other forms. The film's change leaves out any atom that is added or taken out, with its bonds.", "film's_making": "The film is modelled by 7 cubic, periodic and stoichiometric cells of 174 atoms, with no surface and no hydrogen of their own. A learned potential cooled each from a melt, at 10 K/ps from 1,900 to 700 K, at no pressure. 1 more of this film's cells was dropped for beginning to crystallise. r²SCAN relaxed the cells to zero pressure, though a cube keeps a shear stress of about 1 GPa, and aged them: it put a vacancy (neutral, and +2) or a proton at each O, or a hydride beside each metal atom, relaxed, undid that and relaxed again, and kept any form that was over 0.04 eV lower with no O–O or metal–metal bond. A wider search can still find lower ones. A sputtered or ALD film isn't made so, and its structure may differ.", "known_errors": "At 30 sites of ten such defects in three compositions, r²SCAN's search was repeated with up to twice the starts and other random shakes. Of their 55 forms, 51 kept their energy within 0.05 eV. The other four differed by 0.3 to 0.5 eV (20 to 35% of r²SCAN's mean gap), two each way, so a search can miss a lower form. In cells four times as large, relaxed again in r²SCAN at the lower cutoff and with no new search, 55 formation energies moved by 0.13 eV, and 39 levels by 0.12 (root mean squares; both about 9% of that gap). Those of charged added O, of two holes and of two trapped electrons moved by up to 0.5. At the same structures, 16 r²SCAN levels differed in VASP by 0.04 eV, and 47 formation energies by 0.08 (root mean squares; 3 and 6% of that gap). From each method's conduction edge, 27 two-electron levels of added O, and of N, F or Cl in an O's place, lay on average 0.60 eV higher in r²SCAN than in the RPA with G₀W₀'s edge, and 0.42 higher in HSE06 (20 and 14% of G₀W₀'s gap). DD-PBE0's and HISS's differed from the RPA's by 2 and 4% of it (root mean squares).", "lab_check": "No energy or level of this defect in an amorphous film was compared with a measurement, so those and their trends with composition are unchecked. In crystals, the enthalpies of making Zn₃N₂, GaN and InN from their metals' oxides and N₂, with O₂ given off, were compared with measured ones, at 298 K and with r²SCAN's harmonic modes. HSE06's were 8% too low (0.39 eV for each N; a root mean square), which misses our bar of 0.2 eV, DD-PBE0's 8%, r²SCAN's 6% and HISS's 3%. HSE06's changes between metals were off by 22% of the measured changes, within our bar of 50%. In crystalline ZnO, the (0/−1) level's depth under the conduction edge was compared with a measured optical threshold. HSE06's was 45% too shallow (0.95 eV), which misses our bar of 0.3 eV, r²SCAN's 72%, DD-PBE0's 30% and HISS's 27%, though a threshold can overstate a level's depth. There HSE06 puts most of the neutral form's hole on N, as is observed. The level's change between oxides is unchecked. HSE06's gap of amorphous InGaZnO₄ is 21% under measured ones, and DD-PBE0's and HISS's are 8 to 9% over.", "cell": {"atoms": "In48 Ga12 Zn12 O102", "side_Å": 13.05, "film's_density_g/cm³": 6.37}, "site": "cell 4, site 168 (In2GaZn), an O that was chosen at random, apart from its cell's others", "that_O_in_the_perfect_film": {"its_metals_(and_how_many_O_each_has)": "Ga at 1.98 Å (6 O), Zn at 2.05 Å (5 O), In at 2.11 Å (5 O), In at 2.21 Å (6 O)", "Bader_charge_e": -1.3, "electron's_potential_energy_over_the_mean_at_O_eV": -0.36, "atoms_within_3.5_Å_of_it_xyz": "O 0.00 0.00 0.00; Ga 1.58 -1.19 -0.10; Zn -0.59 -0.12 -1.95; In 0.00 2.01 0.64; In -1.31 -1.66 0.67; O 1.36 -1.30 -2.09; O 0.59 -2.69 0.64; O -1.31 -1.99 -1.63; O 2.86 0.29 -0.30; O 2.09 -0.81 1.95; O -1.51 2.52 -0.73; O -3.07 -0.57 0.07; O -1.40 -0.57 2.78; O 1.19 1.80 2.42; O -0.01 1.34 -3.07; Zn 2.82 0.98 1.67"}, "cell's_gap_eV": {"r²SCAN": 1.27, "HSE06": 2.29, "DD-PBE0": 3.04, "HISS": 3.21, "HSE06, relaxed": 2.35}, "calculated_static_permittivity_in_the_correction": 14.0, "charges": [{"charge": "+1", "starting_structures": "42", "it_is": "N bonded to an O", "bonds": ["O–N at 1.498 Å"], "its_anions": [{"atom": "O", "its_metals_(and_how_many_O_each_has)": "In at 2.06 Å (5 O), In at 2.32 Å (6 O)", "Bader_charge_e": -0.87}, {"atom": "N", "its_metals_(and_how_many_O_each_has)": "Ga at 1.90 Å (3 O), In at 2.20 Å (4 O), In at 2.30 Å (4 O)", "Bader_charge_e": -0.87}], "from_the_chosen_site_Å": 1.68, "film's_change": {"furthest_move": "Zn by 1.50 Å", "move_over_0.5_Å": "2 Zn, 4 O and 1 In", "bonds_broken": "1 In–O, 2 Ga–O and 5 Zn–O", "bonds_made": "1 In–O and 5 Zn–O"}, "atoms_within_3.5_Å_xyz": "O 0.49 -0.16 0.55; N -0.49 0.16 -0.55; Ga 0.81 -0.46 -1.80; In -0.33 0.20 2.40; In -2.11 -1.33 -0.59; In -0.71 2.45 -0.48; In 1.13 -2.35 0.96; O 1.95 -1.81 -1.17; O 2.06 0.88 -1.92; O 0.27 2.59 1.40; O -0.63 -2.98 -0.10; O -2.49 -0.01 1.91; O 0.12 -1.92 2.78", "its_own_atoms'_wavenumbers_cm⁻¹": [821, 621, 518, 503, 314, 249], "formation_energy_eV": {"r²SCAN": 5.08, "HSE06": 5.06, "DD-PBE0": 5.41, "HISS": 5.61, "HSE06, relaxed": 5.07}, "of_which_the_images'_correction_in_r²SCAN_eV": 0.09, "to_add_for_a_free_energy_eV": {"against": "1 bar of N₂ and 0.2 bar of O₂"}}, {"charge": "0", "starting_structures": "7, of which 1 shared their charge with a band, or had no bond to hold it", "its_anions": [{"atom": "N", "its_metals_(and_how_many_O_each_has)": "Ga at 1.99 Å (4 O), Zn at 2.10 Å (4 O), In at 2.12 Å (4 O), In at 2.26 Å (5 O)", "Bader_charge_e": -1.26, "spin": 0.58}], "atoms_with_at_least_0.1_of_the_hole's_spin": [{"atom": "N", "its_metals_(and_how_many_O_each_has)": "Ga at 1.99 Å (4 O), Zn at 2.10 Å (4 O), In at 2.12 Å (4 O), In at 2.26 Å (5 O)", "Bader_charge_e": -1.26, "spin": 0.58, "is_the_defect's_own_atom": true}, {"atom": "O", "its_metals_(and_how_many_O_each_has)": "Ga at 1.89 Å (4 O), In at 2.11 Å (5 O), In at 2.20 Å (6 O)", "Bader_charge_e": -1.24, "spin": 0.14, "from_the_first_Å": 2.64, "is_the_defect's_own_atom": false}], "from_the_chosen_site_Å": 0.14, "film's_change": {"furthest_move": "O by 0.76 Å", "move_over_0.5_Å": "2 O", "bonds_broken": "1 In–O and 1 Ga–O", "bonds_made": "1 In–O and 2 Zn–O"}, "atoms_within_3.5_Å_xyz": "N 0.00 0.00 0.00; Ga 1.51 -1.27 -0.28; Zn -0.71 -0.19 -1.97; In 0.01 1.98 0.76; In -1.39 -1.62 0.75; O 0.55 -2.43 0.87; O 2.86 0.13 -0.21; O -1.31 -2.04 -1.66; O 1.40 -1.48 -2.15; O -1.54 2.49 -0.66; O 0.15 1.26 -2.86; O -3.13 -0.65 0.03; O -1.47 -0.65 2.82; O 1.22 1.68 2.57; Zn 2.79 0.88 1.71; O 1.36 3.11 -0.63", "formation_energy_eV": {"r²SCAN": 4.84, "HSE06": 4.99, "DD-PBE0": 5.01, "HISS": 5.19, "HSE06, relaxed": 4.99}}, {"charge": "−1", "starting_structures": "24", "it_is": "a nitride ion", "its_anions": [{"atom": "N", "its_metals_(and_how_many_O_each_has)": "Ga at 1.93 Å (4 O), Zn at 2.00 Å (3 O), In at 2.07 Å (4 O), In at 2.14 Å (5 O)", "Bader_charge_e": -1.55}], "from_the_chosen_site_Å": 0.05, "film's_change": {"furthest_move": "O by 0.67 Å", "move_over_0.5_Å": "2 O", "bonds_broken": "1 Ga–O", "bonds_made": "1 In–O and 1 Zn–O"}, "atoms_within_3.5_Å_xyz": "N 0.00 0.00 0.00; Ga 1.51 -1.17 -0.29; Zn -0.70 -0.01 -1.88; In -0.07 1.97 0.64; In -1.31 -1.56 0.66; O 0.64 -2.69 0.60; O 2.86 0.30 -0.27; O -1.33 -1.96 -1.74; O 1.43 -1.35 -2.19; O -1.58 2.63 -0.74; O -3.12 -0.53 0.00; O -1.47 -0.52 2.79; O 1.19 1.80 2.48; Zn 2.76 1.01 1.63; O -0.08 1.39 -3.07", "its_own_atoms'_wavenumbers_cm⁻¹": [707, 540, 462], "highest_filled_Kohn–Sham_level,_where_it's_over_the_valence_edge_and_lies_at_the_defect,_from_the_conduction_edge_eV": {"r²SCAN": -0.79, "HSE06": -1.69, "DD-PBE0": -2.43, "HISS": -2.49, "HSE06, relaxed": -1.75}, "formation_energy_eV": {"r²SCAN": 4.19, "HSE06": 3.99, "DD-PBE0": 3.68, "HISS": 3.82, "HSE06, relaxed": 3.96}, "of_which_the_images'_correction_in_r²SCAN_eV": 0.1, "to_add_for_a_free_energy_eV": {"against": "1 bar of N₂ and 0.2 bar of O₂", "100 °C": -0.05}}], "between_the_charges'_forms_in_r²SCAN_Å": {"+1 and 0": 1.7, "+1 and −1": 1.6, "0 and −1": 0.2}, "levels_from_the_conduction_edge_eV": {"(+1/−1)": {"r²SCAN": -0.44, "HSE06": -0.54, "DD-PBE0": -0.86, "HISS": -0.9, "HSE06, relaxed": -0.55}, "(+1/0)": {"r²SCAN": -0.24, "HSE06": -0.07, "DD-PBE0": -0.4, "HISS": -0.42, "HSE06, relaxed": -0.08}, "(0/−1)": {"r²SCAN": -0.65, "HSE06": -1.0, "DD-PBE0": -1.33, "HISS": -1.37, "HSE06, relaxed": -1.03}}, "those_levels_over_the_valence_edge_eV": {"(+1/−1)": {"r²SCAN": 0.83, "HSE06": 1.75, "DD-PBE0": 2.18, "HISS": 2.32, "HSE06, relaxed": 1.79}, "(+1/0)": {"r²SCAN": 1.03, "HSE06": 2.22, "DD-PBE0": 2.65, "HISS": 2.79, "HSE06, relaxed": 2.27}, "(0/−1)": {"r²SCAN": 0.63, "HSE06": 1.29, "DD-PBE0": 1.71, "HISS": 1.84, "HSE06, relaxed": 1.32}}, "correlation_energy_U,_the_second_electron's_level_less_the_first's_eV": {"r²SCAN": -0.41, "HSE06": -0.93, "DD-PBE0": -0.93, "HISS": -0.95, "HSE06, relaxed": -0.95}, "stablest_of_these_charges_at_the_conduction_edge,_before_any_hop": {"r²SCAN": "−1", "HSE06": "−1", "DD-PBE0": "−1", "HISS": "−1", "HSE06, relaxed": "−1"}, "those_methods_agree_on_it": true, "notes": ["At charge +1, the film doesn't go back once the defect is undone, but in r²SCAN stays 0.24 eV over where it began."], "note_on_the_runs": "A run of rough relaxations has up to four, with the time of all and the steps of the longest.", "run_times": ["rough r²SCAN relaxations of a search, in our DFT code, 35 runs (174 atoms): 105 to 2,322 s each on 4 vCPUs (AMD EPYC, Intel Xeon).", "relaxations with a learned potential, and not DFT, 2 runs (174 atoms): 4 to 5 s each on one shared H100.", "r²SCAN relaxation and single point, in our DFT code, 6 runs (174 atoms): 218 to 473 s each on 8 vCPUs (AMD EPYC, Intel Xeon).", "single points in HSE06, DD-PBE0, HISS, with the search for lower states, in our DFT code, 3 runs (174 atoms): 58 to 119 s each on one H100.", "HSE06 relaxation and single point, in our DFT code, 3 runs (174 atoms): 23 to 62 s each on one H100.", "r²SCAN force constants by finite differences, in our DFT code, 3 runs (174 atoms): 240 to 709 s each on 8 vCPUs (AMD EPYC, Intel Xeon).", "the molecule N₂ in each method, with its modes, in our DFT code (2 atoms): 248 s on 8 vCPUs (Intel Xeon).", "the molecule O₂ in each method, in our DFT code (2 atoms): 58 s on one H200.", "rough r²SCAN relaxations of a search, in our DFT code (174 atoms): 46 s on 8 vCPUs (AMD EPYC).", "r²SCAN relaxation and single point, in our DFT code (174 atoms): 15 s on one H200.", "single points in HSE06, DD-PBE0, HISS, with the search for lower states, in our DFT code (174 atoms): 40 s on one H200.", "HSE06 relaxation and single point, in our DFT code (174 atoms): 21 s on one H200.", "single points in r²SCAN, HSE06, DD-PBE0, HISS, with the search for lower states, in our DFT code (174 atoms): 136 s on one H200.", "single points in HSE06, with the search for lower states, in our DFT code (174 atoms): 38 s on one H200."]}